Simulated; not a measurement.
{"series": "Scattering at RhSi(010), under a thin layer or a sheet", "what_changes": "the layer", "about": "These values are gathered from the members' own records, and the series may have further members that aren't given here. A pair of members is compared in the methods that have both. The methods disagree on it if two put it in opposite orders, each by more than any stated margin, and it's otherwise too close to tell if one is within that margin. Signs are counted likewise. A percentage is null where the mean size is within the margin. Agreement between methods doesn't show that they're right.", "quantities": [{"quantity": "drift_lost", "methods_and_checks": ["Plane-wave PAW DFT in the DFT code gave the probabilities with which the face reflects each Bloch state at the Fermi level of a half-infinite crystal into each other one. Boltzmann's equation then gave what that costs a current along the face, with the crystal's own band velocities and one mean free path for all states. Nothing is fitted. Structures were relaxed in r²SCAN (with rVV10 under a sheet), in cells about 1 nm wide, but for steps and ordered layers. A learned potential first relaxed any defects and roughness, and annealed or melted any cover that was laid at random, which may have ordered. All methods share those structures. Faces and their endings were chosen by their geometry, and not by their energies. drift_lost is 0 for a face that keeps every electron's velocity along it, and 1 for a diffuse one, and it passes 1 where electrons are turned back. One minus it is the specularity that gives a thick film the same resistivity under Fuchs' boundary condition on this crystal's own Fermi surface. That isn't the one that the free-electron formula would fit, nor the share that keeps its wavevector. The added resistivity times the thickness is for one such face on a film that is much thicker than the mean free path, and doesn't depend on that path. Both are means over the current's directions in the face, unless one is named. A point defect's cross-section is the rise in drift_lost over the flat bare face's, times the area for each defect. The atoms are frozen. Left out are roughness on scales beyond the cell, any conduction by surface states or by a covering layer itself, collisions while an electron lingers at the face, and a thin film's own quantised bands. This method missed its lab check. The main method differed from 14 measured rises in resistivity of thin single-crystal films, of 6 elemental metals, by a factor of 1.8 on average (all too low), with a guessed roughness or cover and the other face diffuse. In the one magnet it was over fourfold too low. It differed from 12 measured effects of covering or roughening a face by a factor of 2.0 on average, and on differences between one metal's covers did hardly better than predicting none. Nearly all of those measurements are from one laboratory. No compound has a firm check. Earlier calculations of scattering at faces missed too. For adsorbates in eight small cells, a cutoff of 570 eV, a thicker slab and a denser self-consistent mesh each moved drift_lost by at most 1.5%, four times the summed k-points by at most 3% (but one bare face's by 7%), and a deeper and finer relaxation by at most 6%. Cells 1.5 times as wide moved it by at most 3% for four rough faces and by +13% for an oxidised one, and raised four lone adsorbates' cross-sections by 0 to 23%. A smearing of 0.2 eV can itself change a face's reflections. Quantum wave packets, in tight-binding models fitted to DFT, were run on wide unrelaxed films 4 to 10 nm thick, with a lifetime of 15 fs. Their rise over the bulk's resistivity was the following multiple of this model's for the same finite film: 1.07 to 1.4 for rough Cu(111) and Cu(100), 1.4 to 1.6 for rough Rh(111), 1.6 to 2.4 for rough Mo(100), 0.8 to 0.9 for flat Cu(111), 1.2 to 1.3 for flat Rh(111), and 1.6 to 1.9 for flat Mo(100). On flat Cu(100) they gave a rise of 2 to 4%, where this model gives under 0.5%."], "members": [{"member": "flat and bare", "r²SCAN": 0.73, "PBEsol": 0.733, "LAK": 0.698}, {"member": "a thin quenched layer of SiO2", "r²SCAN": 0.929, "PBEsol": 0.938, "LAK": 0.905}, {"member": "a thin quenched layer of TiN", "note": "So thin a layer of TiN can crystallise as it cools, and its scattering then hangs on how its count of atoms fits the cell.", "r²SCAN": 0.832, "PBEsol": 0.855, "LAK": 0.795}], "agreement": {"margin": 0.02, "all methods": {"on_each_member's_sign": {"agree": 3, "disagree": 0}, "on_each_pair's_order": {"agree": 3, "disagree": 0}}, "PBEsol against r²SCAN": {"on_each_member's_sign": {"agree": 3, "disagree": 0}, "on_each_pair's_order": {"agree": 3, "disagree": 0}, "mean_difference": 0.0117, "mean_absolute_difference_as_percent_of_the_mean_size": 1.4, "mean_absolute_difference_in_changes_between_members_as_percent_of_their_mean_size": 10.1}, "LAK against r²SCAN": {"on_each_member's_sign": {"agree": 3, "disagree": 0}, "on_each_pair's_order": {"agree": 3, "disagree": 0}, "mean_difference": -0.031, "mean_absolute_difference_as_percent_of_the_mean_size": 3.7, "mean_absolute_difference_in_changes_between_members_as_percent_of_their_mean_size": 6.5}}}]}